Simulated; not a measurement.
{"formula": "Ag2Ga2Te3Se", "space_group": "C2", "property": "point defect", "of": {"defect": "Ag on Ga's site"}, "method": {"name": "HSE06 supercell at one k-point, with the atoms held where r²SCAN+rVV10 left them after a search in PBEsol, and corrected for its size", "program": "VASP 6.6.1, with our DFT code for the band gap and the permittivities, and pydefect 0.10.1 for the correction", "known_error": "This sort of defect wasn't checked systematically, but donors' levels deeper than 0.1 eV were 0.3 eV from measured ones on average, and anion vacancies' 0.5 eV."}, "notes": ["Charges from +2 to −4 were calculated, in a supercell of 48 atoms whose images lie 11.6 Å apart. There, at one mean-value k-point, away from Γ, VASP relaxed 23 defect structures with PBEsol, and then, with r²SCAN+rVV10, the best at each charge that the defect held. A relaxation stops, often at its first step in the second functional, once it is predicted to gain under 4 meV more in the first or 8 meV in the second, and that gain is counted. One that runs out of steps may have up to 50 meV left. The size correction (after Kumagai and Oba) uses a static permittivity of 11.6 to 12.0 by axis.", "Where Ag has a partly filled d or f shell, its levels are less sure, since its structures and spins come from semilocal functionals, and a hybrid too can misplace such a shell.", "Each charge's spin was chosen at a k-point that splits degenerate levels, and in PBEsol unless another came close there, so a higher one may be the true one. Only the nearest neighbours are listed, so longer bonds may be left out.", "The remaining notes are on the crystal's structure and ground state.", "r²SCAN+rVV10 puts Cu's and Ag's filled d levels too high, so such a compound's gap is typically 0.6 to 1.1 eV too narrow, and can close.", "With spin–orbit coupling a gap in r²SCAN+rVV10 is usually too narrow, so it needn't be nearer the real one than the gap without."], "caution": "Some of these results are doubtful; see the notes after them.", "structure": {"cell": {"a": 13.197, "b": 6.291, "c": 6.198, "beta": 117.02}, "sites": [["Ag", "4c", 0.1179, 0, 0.857], ["Ga", "4c", 0.1218, 0.4778, 0.3822], ["Te", "2a", 0, 0.7118, 0], ["Te", "4c", 0.2499, 0.7345, 0.7341], ["Se", "2b", 0, 0.2663, 0.5]], "relaxed_in": "r²SCAN+rVV10", "starting_structure": "a calculated one from the Open Quantum Materials Database"}, "values": {"host_band_gap_eV": 1.26, "stable_charges": [0, -1, -2], "further_charges_may_be_stable": true, "transition_levels": [{"charges": "0/-1", "above_valence_band_eV": null, "below_conduction_band_eV": null}, {"charges": "-1/-2", "above_valence_band_eV": null, "below_conduction_band_eV": null}]}, "ground_state": {"method": "r²SCAN+rVV10", "program": "our DFT code", "energy_above_hull_meV_per_atom": 9, "magnetic_order": "none"}, "notes_on_the_results": {"notes": ["VASP then ran HSE06 on four of the defect's structures and on the perfect cell, with the atoms held. Those are the states that were stable in r²SCAN or might become so, with any other spin that lay lowest in PBEsol but that neither of the two could hold, and the hybrid hasn't tested any other charge. The valence-band top is the perfect cell's highest level, moved by r²SCAN's step from its k-point to the true top, and the gap of 1.3 eV is HSE06's by our DFT code. These values leave out spin–orbit coupling, which narrows the ground state's gap by 0.14 eV.", "A carrier is widely spread in the hybrid. In so small a cell its exchange with itself and the size correction then make its level too deep, so that isn't settled. In our tests such acceptors came out 0.15 to 0.35 eV deeper than measured.", "A charge of +1 isn't counted, since its last carriers are probably the band's own, which only so small a cell holds near the defect.", "As the Fermi level rises through the gap, the defect's charge seems to go from +1 to 0, then −1, then −2. (+1/0) isn't settled, and came out 0.01 eV above the valence-band top and 1.25 eV below the conduction-band bottom. (0/−1) isn't settled, and came out 0.26 eV above the valence-band top and 1.00 eV below the conduction-band bottom. (−1/−2) isn't settled, and came out 0.61 eV above the valence-band top and 0.65 eV below the conduction-band bottom.", "Counting from the valence-band top, the study from r²SCAN+rVV10's energies, in the same gap, has (0/−1) at 0.18 eV; (−1/−2) at 0.49 eV.", "At a charge of −2, it has 1 Se at 2.59 Å and 3 Te at 2.74 Å, where Ga had 1 Se at 2.44 Å and 3 Te at 2.62 Å. At a charge of −1, with one unpaired electron and 37% of the atoms' spin on two Te and one Ag, it has 1 Se at 2.59 Å and 3 Te at 2.73 Å, where Ga had 1 Se at 2.44 Å and 3 Te at 2.62 Å. At a charge of 0, it has 1 Se at 2.59 Å and 3 Te at 2.70 to 2.73 Å, where Ga had 1 Se at 2.44 Å and 3 Te at 2.62 Å. At a charge of +1, with one unpaired electron and 35% of the atoms' spin on two Te, it has 1 Se at 2.57 Å and 3 Te at 2.71 to 2.75 Å, where Ga had 1 Se at 2.44 Å and 3 Te at 2.62 Å.", "At a charge of +1, 0 and −1 a carrier has a wide orbital, which in so small a cell gains up to 0.10 eV too much by exchange with itself, so it may be bound that much less.", "In r²SCAN another spin lay about as low at a charge of 0. The hybrid may not have been run with that spin, so such a charge may be more stable than it seems here."]}, "run_times": {"this_property": ["Our DFT code, r²SCAN single point, 2 runs (8 atoms): 12 s (48 k-points) and 27 s (180 k-points) on 4 vCPUs (AMD EPYC).", "Our DFT code, r²SCAN single point with band energies (8 atoms, 120 k-points, bands at 157 k-points): 16 s on 16 vCPUs (AMD EPYC).", "Our DFT code, r²SCAN single point with band energies, 2 runs (8 atoms): 22 s (120 k-points, bands at 5 k-points) and 23 s (75 k-points, bands at 4 k-points) on 4 vCPUs (AMD EPYC).", "Our DFT code, HSE06 single point with band energies (8 atoms, 75 k-points, bands at 1 k-point): 2.2 min on 16 vCPUs (AMD EPYC).", "Our DFT code, HSE06 single point (8 atoms, 75 k-points): 2.1 min on 16 vCPUs (AMD EPYC).", "Our DFT code, r²SCAN DFPT Γ-point phonons, permittivity and Born charges with their ground state (8 atoms, 180 k-points, further k-points of its own for the field's response): 4.6 min on 16 vCPUs (AMD EPYC).", "pydefect, finite-size charge corrections, 26 runs: 2 to 3 s each on 4 vCPUs, summing to 66 s.", "Its runs, timed or not, include those on the perfect crystal, and the semilocal search for the defect's structures."]}}